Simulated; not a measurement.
{"formula": "Y3TcO7", "space_group": "C222_1", "property": "Bader charges", "method": {"name": "r²SCAN, with Bader's analysis of the density", "program": "our DFT code", "known_error": "In our tests on over 100 crystals, our DFT code's and VASP's mean charges of an element differed by 0.01 e in the median, and by about 0.3 e at most, in perchlorates, where our DFT code's match a calculation with all the electrons."}, "notes": ["Sites are numbered by element in the order of the structure's list, and are given only where an element's atoms differ by 0.05 e or more.", "A Bader charge is not an oxidation state: in a salt it's usually smaller, and in an alloy it also counts how the atoms share the space.", "Our own script averages the atoms' charges, and gives any maximum of the density on a bond between two like atoms of a non-metal or metalloid to those atoms.", "The remaining notes are on the crystal's structure and ground state.", "r²SCAN can choose the wrong magnetic order, or give one to a crystal that really has none."], "caution": "The crystal's structure or ground state is in some doubt; see the notes after the results.", "values": {"mean_charges_e": {"Y": 2.25, "Tc": 2.38, "O": -1.3}, "charges_of_unlike_sites_e": {"O1": -1.47, "O2": -1.21, "O3": -1.44, "O4": -1.19, "O5": -1.31}, "mean_basin_volumes_Å3": {"Y": 12.5, "Tc": 9.9, "O": 13.9}}, "structure": {"cell": {"a": 7.49, "b": 10.434, "c": 7.386}, "sites": [["Y", "4a", 0.0427, 0, 0], ["Y", "8c", 0.2312, 0.269, 0.7583], ["Tc", "4a", 0.503, 0, 0], ["O", "4b", 0, 0.1297, 0.25], ["O", "4b", 0, 0.5714, 0.25], ["O", "4b", 0, 0.8624, 0.25], ["O", "8c", 0.1706, 0.3704, 0.0412], ["O", "8c", 0.2034, 0.3776, 0.4766]], "relaxed_in": "r²SCAN", "starting_structure": "a calculated one from the Alexandria database"}, "ground_state": {"method": "r²SCAN", "program": "our DFT code", "energy_above_hull_meV_per_atom": 12, "magnetic_order": "antiferromagnetic"}, "notes_on_the_results": {"notes": ["The remaining notes are on the crystal's structure and ground state.", "Without a U, the gap in r²SCAN of a compound with moments on an open d shell can be several times too narrow."]}, "run_times": {"this_property": ["Our DFT code, r²SCAN single point with Bader charges (22 atoms, 128 k-points, spin-polarised): 63 s on 16 vCPUs (Intel Xeon)."]}}